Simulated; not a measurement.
{"formula": "Hg3Se2Cl2", "space_group": "I2_13", "property": "phonon spectrum", "method": {"name": "harmonic phonons by finite displacements in r²SCAN+rVV10", "program": "The DFT code for the forces and phonopy 4.13 for the interpolation, with our own scripts for the force constants and sums", "known_error": "In our tests of r²SCAN on insulators without moments, the highest optical frequency at Γ, without any longitudinal shift, was typically 1.3% from the measured one (91 crystals) and the entropy at 298 K 1.2% (62), with nine in ten within about 6 and 4%, but one soft polar mode was 30% too low."}, "notes": ["The force constants are from frozen waves at 3 distinct wavevectors, on a superlattice that is at least 15 Å across.", "The LO–TO splitting is from Born charges and ε∞ found by perturbation theory with r²SCAN.", "The optical frequencies at Γ are without the shift of the longitudinal modes.", "The sums over the modes are given whether or not the crystal survives to each temperature, and leave out anharmonicity and thermal expansion.", "An instability between the calculated wavevectors could be missed, as could a weak one to a uniform strain.", "The Debye temperature is that of a Debye spectrum with the same mean frequency, and can lie far from the usual one, which rests on the sound waves.", "The dispersion's lines are in the reciprocal axes of the conventional cell, and run from Γ up to the wave that doubles the primitive cell. A point with * is interpolated, which is least sure for the lowest branches, and can make a real mode imaginary. At ζ = 0 the longitudinal modes have their shift for that direction.", "The values leave out spin–orbit coupling.", "The remaining notes are on the crystal's structure and ground state.", "The gap in r²SCAN+rVV10 is typically 20 to 30% too narrow, by our tests."], "values": {"has_imaginary_modes": false, "highest_frequency_cm-1": 224, "optical_frequencies_at_gamma_cm-1": [25, 25, 25, 35, 35, 35, 41, 41, 51, 58, 58, 58, 78, 78, 78, 83, 94, 94, 94, 104, 104, 110, 110, 110, 132, 132, 132, 181, 182, 182, 182, 183, 183, 209, 209, 209, 221, 221, 221], "highest_longitudinal_frequency_at_gamma_cm-1": 223, "frequencies_at_zone_boundary_cm-1": {"N": [15, 20, 24, 25, 31, 35, 36, 36, 42, 46, 47, 50, 56, 58, 62, 68, 72, 78, 90, 96, 96, 100, 112, 116, 122, 128, 131, 135, 145, 155, 172, 174, 179, 179, 179, 181, 210, 211, 216, 218, 223, 224], "H": [25, 25, 31, 31, 31, 38, 40, 40, 40, 51, 51, 54, 54, 54, 62, 67, 67, 67, 94, 103, 103, 103, 133, 133, 133, 135, 135, 158, 158, 158, 169, 169, 169, 178, 178, 178, 209, 209, 217, 217, 217, 221]}, "dispersion_cm-1": {"(ζ, 0, 0)": {"ζ = 0": [0, 0, 0, 25, 25, 25, 35, 35, 36, 41, 41, 51, 58, 58, 62, 78, 78, 78, 83, 94, 94, 96, 104, 104, 110, 110, 123, 132, 132, 162, 181, 182, 182, 182, 183, 183, 209, 209, 212, 221, 221, 223], "ζ = 1/2*": [19, 20, 26, 27, 30, 32, 36, 37, 40, 43, 45, 51, 55, 58, 63, 67, 74, 77, 92, 92, 99, 100, 115, 121, 126, 128, 132, 133, 137, 158, 174, 176, 178, 179, 180, 182, 209, 211, 213, 219, 222, 223], "ζ = 1": [25, 25, 31, 31, 31, 38, 40, 40, 40, 51, 51, 54, 54, 54, 62, 67, 67, 67, 94, 103, 103, 103, 133, 133, 133, 135, 135, 158, 158, 158, 169, 169, 169, 178, 178, 178, 209, 209, 217, 217, 217, 221]}, "(ζ, ζ, 0)": {"ζ = 0": [0, 0, 0, 25, 25, 25, 35, 35, 36, 41, 41, 51, 58, 58, 62, 78, 78, 78, 83, 94, 94, 96, 104, 104, 110, 110, 123, 132, 132, 162, 181, 182, 182, 182, 183, 183, 209, 209, 212, 221, 221, 223], "ζ = 1/4*": [7, 14, 24, 25, 27, 29, 35, 36, 38, 41, 44, 50, 57, 59, 64, 70, 75, 80, 88, 92, 97, 98, 108, 111, 116, 124, 125, 131, 135, 161, 177, 178, 180, 180, 182, 183, 210, 210, 213, 220, 222, 223], "ζ = 1/2": [15, 20, 24, 25, 31, 35, 36, 36, 42, 46, 47, 50, 56, 58, 62, 68, 72, 78, 90, 96, 96, 100, 112, 116, 122, 128, 131, 135, 145, 155, 172, 174, 179, 179, 179, 181, 210, 211, 216, 218, 223, 224]}, "(ζ, ζ, ζ)": {"ζ = 0": [0, 0, 0, 25, 25, 25, 35, 35, 36, 41, 41, 51, 58, 58, 62, 78, 78, 78, 83, 94, 94, 96, 104, 104, 110, 110, 123, 132, 132, 162, 181, 182, 182, 182, 183, 183, 209, 209, 212, 221, 221, 223], "ζ = 1/2*": [22, 22, 24, 24, 33, 33, 36, 36, 45, 45, 49, 49, 54, 54, 67, 67, 74, 74, 95, 95, 96, 96, 114, 114, 128, 128, 133, 133, 141, 141, 176, 176, 177, 177, 178, 178, 212, 212, 217, 217, 224, 224], "ζ = 1": [25, 25, 31, 31, 31, 38, 40, 40, 40, 51, 51, 54, 54, 54, 62, 67, 67, 67, 94, 103, 103, 103, 133, 133, 133, 135, 135, 158, 158, 158, 169, 169, 169, 178, 178, 178, 209, 209, 217, 217, 217, 221]}}, "density_of_states": {"bin_width_cm-1": 20, "percent_of_modes": [3, 17, 14, 9, 8, 6, 11, 4, 11, 3, 9, 5]}, "mean_frequency_cm-1": 109, "mean_frequency_by_element_cm-1": {"Hg": 69, "Se": 158, "Cl": 122}, "debye_temperature_of_the_mean_frequency_K": 210, "widest_gap_cm-1": 25, "branch_groups": [{"branches": 36, "range_cm-1": [0, 184], "kinetic_energy_percent": {"Hg": 44, "Cl": 33, "Se": 23}}, {"branches": 6, "range_cm-1": [209, 224], "kinetic_energy_percent": {"Se": 60, "Hg": 38}}], "zero_point_energy_meV_per_atom": 20.3, "vibrational_free_energy_meV_per_atom": {"50 K": 18, "100 K": 9, "200 K": -23, "298 K": -66, "600 K": -244, "1000 K": -539}, "vibrational_entropy_J_per_K_mol_atoms": {"50 K": 11.2, "100 K": 22.6, "200 K": 37.7, "298 K": 47.2, "600 K": 64.4, "1000 K": 77.1}, "isochoric_heat_capacity_J_per_K_mol_atoms": {"50 K": 13.0, "100 K": 19.7, "200 K": 23.3, "298 K": 24.2, "600 K": 24.7, "1000 K": 24.9}, "isochoric_specific_heat_at_298_K_J_per_g_K": 0.204, "mean_on_site_force_constant_N_per_m": {"Hg": 99, "Se": 135, "Cl": 33}, "rms_displacement_along_one_axis_at_298_K_Å": {"Hg": 0.177, "Se": 0.161, "Cl": 0.17}, "rms_displacement_along_one_axis_at_0_K_Å": {"Hg": 0.045, "Se": 0.047, "Cl": 0.067}}, "structure": {"cell": {"a": 9.058}, "sites": [["Hg", "12b", 0.3084, 0, 0.25], ["Se", "8a", 0.2768, 0.2768, 0.2768], ["Cl", "8a", 0.0189, 0.0189, 0.0189]], "relaxed_in": "r²SCAN+rVV10", "starting_structure": "a measured one from the Crystallography Open Database"}, "ground_state": {"method": "r²SCAN+rVV10", "program": "dft", "energy_above_hull_meV_per_atom": 0, "magnetic_order": "none"}, "notes_on_the_results": {"notes": ["The zone's boundary is listed only where a wave doubles the cell. The softest mode there has 74% of its kinetic energy on Hg and 19% on Se, and moves the atoms mostly across the wavevector. Hg moves furthest."]}, "run_times": {"this_property": ["r²SCAN+rVV10 single point (14 atoms, 4×4×4 k-mesh): 19 s on 4 vCPUs (AMD EPYC).", "r²SCAN+rVV10 single point, 33 runs: from 13 s (14 atoms, 4×4×4 k-mesh) to 41 s (28 atoms, 32 k-points) on 16 vCPUs (AMD EPYC), summing to 15 min.", "r²SCAN DFPT permittivity and Born charges with their ground state (14 atoms, 4×4×4 k-mesh, further k-points of its own for the field's response): 21 s on 16 vCPUs (AMD EPYC).", "phonopy, phonon spectrum and thermal properties from given force constants (14 atoms): 2 s on 4 vCPUs (AMD EPYC).", "phonopy, phonon density of states from given force constants (14 atoms): 2 s on 4 vCPUs (AMD EPYC).", "phonopy, phonon dispersion from given force constants (14 atoms): 2 s on 4 vCPUs (AMD EPYC).", "Together these used 4.1 vCPU-hours."]}}